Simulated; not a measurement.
{"step": "H2O2* → 2 OH*", "covered_by": "N(CH3)2*, 5 in the cell, or 4.5 a nm²", "face": "Mo(110)", "about": "Part of a network of reactions for the thermal atomic layer deposition of Mo on itself. The slab was cut from the crystal at rev-vdW-DF2's lattice (a = 3.149 Å), and is 6.7 Å thick, with its lowest 50% of atoms held. In rev-vdW-DF2's tests of this slab with Cl, CO and an adatom, a finer k-mesh than the energies' moved an energy of adsorption by up to 0.03 eV (1.5%), a wider cell (where the site was the same) by 0.02 eV (0.8%), and more held layers by 0.02 eV (0.9%), where the percentages are of those energies' mean size. ", "method": "Plane-wave PAW DFT in our DFT code. rev-vdW-DF2 made the structures and vibrations, from starts that learned potentials proposed, and r²SCAN+rVV10, optB88-vdW and RPBE are single points on those structures. optB88-vdW is close kin to rev-vdW-DF2, so their agreement shows little. RPBE has no dispersion, so it binds large fragments too weakly, to the slab and to each other. A star marks what is adsorbed. Energies are electronic, with no zero-point energy unless they say so. PET-MAD ran with D3 dispersion. The slab is Mo64, with its lowest 32 atoms held, in a cell of 1.12 nm² by 25 Å, with a dipole correction. Its k-mesh is 2×2 shifted for structures and 3×3 for energies, which are extrapolated from a Gaussian smearing of 0.2 eV. Each energy had a search for lower electronic states. rev-vdW-DF2's also tested for a magnet, and the other methods have spin only where it found one. In a bond or a structure the slab's atoms are marked (s) and the layer's (l), and z is from the slab's highest atom under the layer alone. Atoms count as bonded within 1.22 times the sum of their covalent radii plus 0.1 Å, and hollows of different stacking aren't told apart. Wavenumbers are with the slab held still, so by the reduced mass the stretch of a bond to one of its atoms is too low, by up to about half where that atom is much the lighter. The layer is held still too, so the stretch of a heavy atom's bond to one of its light atoms can be several times too low. The layer's copies are spectators, and whatever the equation names is added to them. Every structure has that same count, which stay whole on the slab but are arranged anew, and its energy is taken against the layer alone, as its own search arranged it, which needn't be the lowest way. What is added can squeeze the spectators into the rest of a small cell, which can cost more than on a wide face at this coverage. Only a metal atom that is added, bare or in a complex, may bond to spectators, and not if one of its ligands is their like. Any other bond to one counts as another species, and so as another step. Whether such a layer would form, or last at a process's temperature, isn't tested here. Each reactant and product is at its lowest found, in a cell of its own with the whole layer.", "the_layer_alone_in_rev-vdW-DF2": {"copies_by_their_bonds": {"N to 2 Mo": 3, "H to 1 Mo; N to 2 Mo": 2}}, "search": "The learned potential PET-MAD began 36 scans and 80 guesses with the bonds half made, tried tops in 144 further arrangements of the spectators, and refined the lowest. DFT tried 2 of its lowest paths, and a lower one may exist. Moves between sites, of the spectators too, are taken to be faster than the step.", "known_errors": ["Against 15 barriers of small molecules on Ru, Rh, Ir and NiAl, derived from measurements (three are those of functionals that match molecular beams, one of them RPBE), the mean absolute error was 0.41 eV (46% of the mean size) in rev-vdW-DF2, 0.50 (55%) in r²SCAN+rVV10, 0.35 (39%) in optB88-vdW and 0.16 (18%) in RPBE. On average rev-vdW-DF2 put the 7 from the gas 0.56 eV (77%) too low, the 5 splittings on the surface 0.29 eV (31%) too low and the 3 recombinations 0.28 eV (22%) too high. In rev-vdW-DF2, 29 differences between them of over 0.2 eV (0.87 on average) were 58% off, and 86% had the right sign. So rev-vdW-DF2 missed our pass mark (0.2 eV and 25%, with differences under 50% off and 85% right in sign). RPBE met it. Trends between faces are barely tested. No measured case had a halogen, a precursor or a large ligand, or was on Mo or a silicide.", "That check is of clean faces. Among spectators only two values were checked, water's binding among O on Ru and CO's barrier to burning among O on Rh (with 0.44 of a layer, against the measured 0.5), and the mean absolute error was 0.18 eV (20% of the mean size) in rev-vdW-DF2, 0.33 (37%) in r²SCAN+rVV10, 0.18 (21%) in optB88-vdW and 0.27 (30%) in RPBE. These are too few for a pass.", "A lower arrangement may exist. A fragment that is no step's reactant has seldom had such a start.", "Of 161 random states and tops on covered faces, a search twice as long from another seed found one lower by over 0.1 eV for 29 (18%), by 1.12 eV at most, and only a higher one for 25. It found one for 1 of the 2 that had none.", "In 14 random cases with no spin in the narrower cells, VASP's r²SCAN+rVV10 gave the saddles' heights over their two ends within 0.008 eV of this program's on average (1.0% of their mean size), and 0.04 eV at worst."], "outcome": "On the lowest proposed path DFT couldn't converge this step's saddle, so the barrier is only an estimate, which may be too high or too low. The top is no stationary point: DFT relaxed it with its reacting coordinates held where PET-MAD's path was highest, and with springs on any other bond within the adsorbate that was about to part. ", "reaction_energy_eV": {"covered": {"rev-vdW-DF2": -5.17, "r²SCAN+rVV10": -5.66, "optB88-vdW": -5.16, "RPBE": -4.44, "range": "1.22 eV, 24% of their mean size (0.50 eV without RPBE)", "signs": "agree"}}, "in_rev-vdW-DF2": {"apart": {"H2O2*": "it lies clear of the slab", "OH*": "O to 3 Mo"}, "at_the_top": {"bonds_to_the_slab_Å": {"O1–Mo(s)": [2.2]}, "own_bonds_Å": {"O1–H2": 1.0, "O1–O3": 1.59, "O3–H4": 0.99}, "bader_charge_e": -0.38, "bader_charges_e": {"O1": -0.72, "H2": 0.51, "O3": -0.65, "H4": 0.49}, "work_function_eV": {"the_layer_alone": 3.07, "with_it": 3.42}, "wavenumbers_cm-1": "458i 92i 60 122 153 311 483 560 957 1188 3179 3263", "to_the_nearest_spectators_Å": ["H4–H(l) 2.21", "O3–H(l) 2.43", "O1–H(l) 2.47"], "structure_Å": "O1 0.00 0.00 1.88; H2 -0.79 -0.59 1.78; O3 -0.55 1.13 2.85; H4 -0.99 1.67 2.15; Mo(s) 0.40 0.35 -0.26; H(l) 0.40 3.38 1.93; H(l) 1.77 1.83 3.07; H(l) 0.91 -2.30 1.75"}}, "notes": ["On the clean face's lowest proposed path DFT found no saddle, as it only falls towards the products, so there is no top to compare.", "Where a top lies below the reactants or the products, the barrier is only the rise to the higher of those.", "In RPBE the reactant lies above the free molecule at this structure, so barriers and rates from that state mean little there."], "doubts": ["The barrier to getting through the layer from the gas has no estimate here, and may be what limits this step."], "run_times": ["a search for a fragment's layers with the learned potential PET-MAD (136 atoms): 2,316 s on 16 vCPUs (AMD EPYC).", "anneals by molecular dynamics, and relaxations with a learned potential, and not DFT (109 atoms): 113 s on one shared H100.", "relaxations with a learned potential, and not DFT (109 atoms): 2 s on one shared H100.", "rev-vdW-DF2 relaxation of a slab in our DFT code, 5 runs (109 atoms): 74 to 196 s each on 16 vCPUs (AMD EPYC).", "rev-vdW-DF2 single point on a slab in our DFT code, with a search for lower electronic states, 3 runs (109 to 113 atoms): 50 to 304 s each on 16 vCPUs (AMD EPYC).", "a search for a fragment's poses with the learned potential PET-MAD (68 atoms): 184 s on 16 vCPUs (AMD EPYC).", "a search for a step's saddles with the learned potential PET-MAD, 2 runs (68 to 113 atoms): 1,195 to 7,109 s each on 16 vCPUs (AMD EPYC, Intel Xeon).", "a search for a fragment's poses among spectators with the learned potential PET-MAD (113 atoms): 1,341 s on 16 vCPUs (Intel Xeon).", "rev-vdW-DF2 search for a saddle and its ends in our DFT code, with the learned potential PET-MAD choosing the steps (113 atoms): 2,072 s on 16 vCPUs (AMD EPYC).", "r²SCAN+rVV10 single point on a slab in our DFT code, with a search for lower electronic states, 2 runs (109 to 113 atoms): 133 to 461 s each on 16 vCPUs (AMD EPYC, Intel Xeon).", "optB88-vdW single point on a slab in our DFT code, with a search for lower electronic states, 2 runs (109 to 113 atoms): 53 to 62 s each on 16 vCPUs (AMD EPYC).", "RPBE single point on a slab in our DFT code, with a search for lower electronic states, 2 runs (109 to 113 atoms): 45 to 79 s each on 16 vCPUs (AMD EPYC, Intel Xeon).", "rev-vdW-DF2 force constants of an adsorbate by finite differences in our DFT code (113 atoms): 651 s on 16 vCPUs (Intel Xeon)."]}